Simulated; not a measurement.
{"formula": "NaP", "space_group": "P2_12_12_1", "property": "point defect", "of": {"defect": "P vacancy", "site": ["P", "4a", 0.1543, 0.1798, 0.1166]}, "method": {"name": "HSE06 supercell at one k-point, with the atoms held where r²SCAN left them after a search in PBEsol, and corrected for its size", "program": "VASP 6.6.1, with our DFT code for the band gap and the permittivities, and pydefect 0.10.1 for the correction"}, "notes": ["The remaining notes are on the crystal's structure and ground state.", "The gap in r²SCAN is typically 20 to 30% too narrow, by our tests."], "caution": "Some of these results are doubtful; see the notes after them.", "values": {"host_band_gap_eV": 1.55, "stable_charges": null, "transition_levels": [{"charges": "+1/-1", "above_valence_band_eV": null, "below_conduction_band_eV": null}]}, "structure": {"cell": {"a": 5.605, "b": 6.02, "c": 10.084}, "sites": [["Na", "4a", 0.1149, 0.1125, 0.4185], ["Na", "4a", 0.1557, 0.3349, 0.7843], ["P", "4a", 0.1121, 0.5566, 0.5338], ["P", "4a", 0.1543, 0.1798, 0.1166]], "relaxed_in": "r²SCAN", "starting_structure": "a measured one from the Crystallography Open Database"}, "ground_state": {"method": "r²SCAN", "program": "our DFT code", "energy_above_hull_meV_per_atom": 0, "magnetic_order": "none"}, "notes_on_the_results": {"notes": ["Charges from +3 to −1 were calculated, in a supercell of 64 atoms whose images lie 11.7 Å apart. There, at one mean-value k-point, away from Γ, VASP relaxed 15 defect structures with PBEsol, and then, with r²SCAN, the best at each charge that the defect held. A relaxation stops, often at its first step in the second functional, once it is predicted to gain under 4 meV more in the first or 8 meV in the second, and that gain is counted. One that runs out of steps may have up to 50 meV left. The size correction (after Kumagai and Oba) uses a static permittivity of 10.4 to 14.3 by axis. Of two sites it is on the one that is lowest at a charge of +1, by 0.05 eV in PBEsol. Its other charges were started only there, and on another site its levels may differ.", "VASP then ran HSE06 on two of the defect's structures and on the perfect cell, with the atoms held. Those are the states that were stable in r²SCAN or might become so, and the hybrid hasn't tested any other charge. The valence-band top is the perfect cell's highest level, moved by r²SCAN's step from its k-point to the true top, and the gap of 1.6 eV is HSE06's by our DFT code.", "As the Fermi level rises through the gap, the defect's charge seems to go from +1 to −1. (+1/−1) isn't settled: at a charge of 0, the search for a trapped electron found only one that has at most a quarter of its orbital on any one atom, and whose depth this method can't give. Such a carrier can still be a small polaron that one atom shares with its neighbours. By r²SCAN or r²SCAN+rVV10, with the self-interaction taken out, most that we examined had over two thirds of their orbital on seven atoms. Whatever that state's energy, the charges +1 and −1 cross 0.87 eV above the valence-band top and 0.68 eV below the conduction-band bottom, so the donor level is at least that deep. The charge of −1 may not be stable at all, since the state at a charge of 0 may lie lower.", "Counting from the valence-band top, the study from r²SCAN's energies, in the same gap, has (+1/−1) unsettled at 0.82 eV. Not all of that study's levels are settled.", "At a charge of +1, its 2 nearest P (at first 2.22 to 2.25 Å away) move about 0.75 Å inwards, and two P have formed a bond of 2.28 Å. At a charge of −1, its 2 nearest P (at first 2.22 to 2.25 Å away) move about 0.15 Å outwards.", "Another form of this crystal is 4 meV per atom lower, so this one may be unstable to a distortion that this supercell can't hold."], "on_the_method": {"known_error": "This sort of defect wasn't checked systematically, but donors' levels deeper than 0.1 eV were 0.3 eV from measured ones on average, and anion vacancies' 0.5 eV."}}, "run_times": {"this_property": ["Our DFT code, r²SCAN single point (16 atoms, 36 k-points): 12 s on 4 vCPUs (AMD EPYC).", "Our DFT code, HSE06 single point (16 atoms, 75 k-points): 2.2 min on 16 vCPUs (AMD EPYC).", "Our DFT code, r²SCAN single point with band energies (16 atoms, 75 k-points, bands at 4 k-points): 16 s on 4 vCPUs (AMD EPYC).", "Our DFT code, r²SCAN DFPT Γ-point phonons, permittivity and Born charges with their ground state (16 atoms, 64 k-points, further k-points of its own for the field's response): 80 s on 16 vCPUs (AMD EPYC).", "pydefect, finite-size charge corrections, 21 runs: 2 to 4 s each on 4 vCPUs, summing to 52 s.", "Its runs, timed or not, include those on the perfect crystal, and the semilocal search for the defect's structures."]}}